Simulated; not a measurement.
{"title": "Selective deposition: the packing of a layer of HexSH [hexanethiol] on amorphous Al₂O₃ with 7.2 OH per nm²", "series": [{"series": "Selective deposition: a layer of HexSH [hexanethiol] on each surface", "what_changes": "the surface"}, {"series": "Selective deposition: a layer of each inhibitor on amorphous Al₂O₃ with 7.2 OH per nm²", "what_changes": "the inhibitor"}], "layer": "a layer of C₆H₁₃S from HexSH, held by S–Al bonds, in place of some of the face's OH", "equation": "HexSH + OH* → C₆H₁₃S* + H₂O", "notation": "A star marks what is bound to the surface.", "method": {"slab": "The slab was cut from a glass that the learned potential PET-MAD-S 1.6 quenched from the melt, and that r²SCAN+rVV10 relaxed to zero stress. Its lower part is held, and carries three split water molecules. That potential placed the water, and annealed the slab, and r²SCAN+rVV10 then chose among several forms. For this record DFT relaxed all but the 52 held atoms of the slab's 111 (Al₃₆H₁₄O₆₁), in a periodic cell of 10.36 by 10.70 Å at 90° (1.11 nm²) that is 35 Å high.", "dft": "Plane-wave PAW DFT, with a cutoff of 540 eV (around which the plane waves fade out), the Γ point alone, Gaussian smearing of 0.01 eV and a dipole correction. Each gas is one molecule in a box, at the same cutoff. Structures were converged on r²SCAN+rVV10's own forces, nearly always to 0.04 eV/Å, and to 0.1 unless a doubt says otherwise, by our optimiser, in which a learned potential only chooses the next point. Each energy is then a single point with a search for lower electronic states, magnetic ones included. The values in HSE06-D3(BJ), optB88-vdW, rev-vdW-DF2 and ωB97M-V are such single points on r²SCAN+rVV10's structures, and not those methods' own minima or saddles.", "form": "Its form is the product of a first reaction on the clean face: condensation of its S–H with the face's O–H group.", "search": "Molecules were added one at a time, from 477 starts in all, which the potential PET-MAD (PET-MAD-S 1.6, learned from r²SCAN without spin), with D3(BJ) added, relaxed and ranked. In that search each took the lowest site that was left, and the earlier ones kept theirs, though DFT may have preferred other sites at each coverage. The best were also annealed from 450 K with a second learned potential. At each listed coverage DFT took a few steps from the best few of each search, and relaxed the lowest. A lower packing may exist."}, "known_errors": ["This method's transition states missed our check against measurements: r²SCAN+rVV10 put 18 of 19, mostly of small molecules on silicon and metals, lower against the gas than experiments do, and was off by 0.38 eV on average (76% of their mean size, or 3.7 decades in a rate at 250 °C), and rev-vdW-DF2 by 0.30 eV (59%). A second check judged r²SCAN+rVV10's mean errors by pass marks that we fixed beforehand. Its measurements are mostly of small molecules, and its desorptions mostly of weakly bound ones, near 200 K. The 55 free-energy barriers to desorption from metals were 22% off, mostly too high, which passes, but is no better than guessing one value for all (rev-vdW-DF2 was 30% off, mostly too low, and misses). Without Au and Ag r²SCAN+rVV10's error is 32%, which would miss. The 31 on bare oxides and graphite were 18% off, which passes (rev-vdW-DF2 was 29% off, and misses). The 20 prefactors of desorption were 1.5 decades off, mostly too high, which only just passes, but is no better than guessing one value for all. The 16 free-energy barriers to a first reaction on metals were 26% off, mostly too low, which misses (rev-vdW-DF2 was 26% off, mostly too low, and misses). The 14 free-energy barriers to a layer's decomposition on metals were 51% off, mostly too high, which misses, and is no better than guessing one value for all (rev-vdW-DF2 was 50% off, and misses). The worst was four times too high, in a perfect layer that left its fragments no free site, and 3 more layers gave no value. The 10 chances that a precursor reacts at a collision were 4.2 decades off, too high in 8, which misses, and is no better than guessing one value for all (rev-vdW-DF2 was 4.0 decades off, too high in 8, and misses). About half of those references are our estimates from the dose that saturates a face, whereas the calculation is for its best site. The 12 chances that H₂ or CH₄ reacts at a collision with a metal were 1.6 decades off, too high in 12, which passes (rev-vdW-DF2 was 1.0 decades off, too high in 10, and passes). The 43 full layers' densities were 27% off, which misses. On metals the outcome was right for 42 of 43 molecules that react on heating, and 18 of 27 that leave whole, which misses. Another 5 of its slowest cases hadn't ended. No rate was checked for a precursor of Mo, Ru or Hf, on a native oxide, or for any precursor on a layer.", "Of 30 random early layers that were searched again, twice as hard and from another seed, 28 (nine on conductors) were compared in r²SCAN+rVV10, as the other two had since been given another form. The full layer's count changed in 10 (36%), by one molecule in seven and by two in three, so its density is rough. At the same coverage the mean energy of adding moved by 0.05 eV on average (4% of its mean size), either way. The first molecule's moved by over 0.1 eV in five, and by 0.69 eV (32%) at most.", "This is one patch of 1.1 nm² of one glass, whose sites differ from each other and from other patches'.", "Every molecule takes one form, that of the first on the clean face, and counts only if it lies about as close to the face as that. Later reactions, such as further bonds to the face or cross-links, are left out, as are the barriers to adding each molecule. The cell holds a whole number of molecules, so the density comes in steps of 0.90 per nm². A real layer has disorder and gaps that so small a cell can't show.", "Energies are electronic ones, extrapolated to no smearing, with no zero-point, thermal or entropy terms and no spin–orbit coupling. They hold for this slab and coverage, and the slab's size wasn't varied for this case.", "These are calculated steps on ideal slabs, and no forecast of whether or where a film grows, even where the methods agree. A rule that we built on such steps called 22 of 50 published cases of selective deposition rightly (44%), where always saying “no selectivity” gets 25.", "The Al₂O₃ slab isn't in its lowest form. The values here count from the slab as it was prepared, unless they say otherwise."], "coverages": {"about": "An energy of adding is the equation's, for each molecule that was added since the row before, and is negative where that is favourable. Heights are those of each molecule's top atom above the clean face's four highest heavy atoms. The hidden share and the widest opening (a circle's diameter) are of the molecules' van der Waals spheres, seen from straight above. The spacing is the mean distance to the nearest molecule's foot. Charges are Bader's, for each molecule's largest fragment. All but the energies are r²SCAN+rVV10's.", "in_order": [{"molecules": 0, "per_nm2": 0.0, "protons_on_the_face": {"O–H": 8}, "dipole_e_Å": -0.24, "levels_from_the_vacuum_eV": {"highest_filled": -6.72, "lowest_empty": -2.13}}, {"molecules": 1, "per_nm2": 0.9, "energy_of_adding_eV": {"rev-vdW-DF2": -0.11, "optB88-vdW": -0.3, "HSE06-D3(BJ)": -0.36, "ωB97M-V": -0.23}, "bonds_to_the_face": {"S–Al": {"for_each_molecule": 1.0, "mean_Å": 2.22}}, "heights_Å": [2.9], "spacing_Å": 10.4, "hidden_share": 0.39, "widest_opening_Å": 5.8, "charge_e": -0.8, "protons_on_the_face": {"O–H": 7}, "dipole_e_Å": -0.35, "levels_from_the_vacuum_eV": {"highest_filled": -5.3, "lowest_empty": -2.29}}, {"molecules": 2, "per_nm2": 1.8, "bonds_to_the_face": {"S–Al": {"for_each_molecule": 1.0, "mean_Å": 2.22}}, "heights_Å": [2.9, 4.6], "spacing_Å": 4.3, "hidden_share": 0.74, "widest_opening_Å": 4.0, "charge_e": -0.77, "protons_on_the_face": {"O–H": 6}, "dipole_e_Å": -0.39, "levels_from_the_vacuum_eV": {"highest_filled": -5.32, "lowest_empty": -2.36}}, {"molecules": 3, "per_nm2": 2.7, "bonds_to_the_face": {"S–Al": {"for_each_molecule": 1.0, "mean_Å": 2.25}}, "heights_Å": [3.2, 4.7, 6.9], "spacing_Å": 4.7, "hidden_share": 0.93, "widest_opening_Å": 1.1, "charge_e": -0.77, "protons_on_the_face": {"O–H": 5}, "dipole_e_Å": -0.48, "levels_from_the_vacuum_eV": {"highest_filled": -5.38, "lowest_empty": -2.49}}, {"molecules": 4, "per_nm2": 3.6, "bonds_to_the_face": {"S–Al": {"for_each_molecule": 1.2, "mean_Å": 2.32}}, "heights_Å": [5.1, 6.9, 7.2, 8.4], "spacing_Å": 4.5, "hidden_share": 0.91, "widest_opening_Å": 1.6, "charge_e": -0.78, "protons_on_the_face": {"O–H": 4}, "dipole_e_Å": -0.41, "levels_from_the_vacuum_eV": {"highest_filled": -5.31, "lowest_empty": -2.36}}, {"molecules": 5, "per_nm2": 4.5, "is": "the full layer", "bonds_to_the_face": {"S–Al": {"for_each_molecule": 1.4, "mean_Å": 2.32}}, "heights_Å": [5.6, 6.1, 7.4, 7.4, 8.5], "spacing_Å": 3.9, "hidden_share": 1.0, "widest_opening_Å": 0.3, "charge_e": -0.78, "protons_on_the_face": {"O–H": 3}, "dipole_e_Å": -0.3, "levels_from_the_vacuum_eV": {"highest_filled": -5.29, "lowest_empty": -2.16}}, {"molecules": 6, "per_nm2": 5.4, "is": "one more than the full layer", "bonds_to_the_face": {"S–Al": {"for_each_molecule": 1.5, "mean_Å": 2.33}}, "heights_Å": [6.3, 7.0, 8.3, 8.5, 8.9, 9.3], "spacing_Å": 3.5, "hidden_share": 0.99, "widest_opening_Å": 0.3, "charge_e": -0.78, "protons_on_the_face": {"O–H": 2}, "dipole_e_Å": -0.27, "levels_from_the_vacuum_eV": {"highest_filled": -5.04, "lowest_empty": -2.11}}]}, "full_layer": {"criterion": "By our own criterion the layer is full once further molecules would each gain over 0.5 eV less than the first, on average. That is the least limit that we use.", "molecules": 5, "per_nm2": 4.5, "count_by_each_method_among_the_listed_coverages": {"r²SCAN+rVV10": 5, "rev-vdW-DF2": 5, "optB88-vdW": 5, "HSE06-D3(BJ)": 5, "ωB97M-V": 5}}, "values": [{"quantity": "the energy of adding the first molecule"}, {"quantity": "the mean energy of adding a molecule, up to the full layer", "eV": {"r²SCAN+rVV10": -0.03, "rev-vdW-DF2": -0.07, "optB88-vdW": -0.25, "HSE06-D3(BJ)": -0.26, "ωB97M-V": -0.15}, "agreement": "The slab's 5 methods with dispersion agree on the sign, and span 0.23 eV."}], "structure": {"about": "The full layer as r²SCAN+rVV10 relaxed it, in Å, without the hydrogens on carbon. The vacuum lies along +z.", "cell_in_the_plane": [[10.36, 0.0], [-0.07, 10.7]], "molecules": ["C 4.68 3.76 23.21; C 3.53 3.21 22.37; C 3.57 3.72 20.93; C 2.31 3.40 20.13; C 2.45 3.80 18.67; C 1.14 3.93 17.92; S 0.28 2.32 17.79", "C 11.20 11.46 23.50; C 11.69 10.10 23.02; C 10.70 9.37 22.12; C 10.44 10.07 20.79; C 9.45 9.31 19.91; C 9.37 9.95 18.54; S 8.05 9.22 17.50", "C 5.70 7.44 21.81; C 4.25 7.57 21.36; C 4.09 7.33 19.86; C 2.64 7.33 19.39; C 2.56 7.31 17.87; C 1.13 7.29 17.33; S 0.90 8.30 15.81", "C 10.92 4.63 24.65; C 10.64 5.39 23.37; C 9.62 4.69 22.47; C 9.26 5.50 21.23; C 8.29 4.78 20.30; C 7.92 5.64 19.11; S 6.66 4.84 18.03", "C 7.02 0.97 21.65; C 6.59 1.20 20.21; C 5.24 0.57 19.88; C 4.83 0.78 18.43; C 3.43 0.28 18.13; C 3.04 0.34 16.66; S 4.15 -0.75 15.67"], "atoms_of_the_face_that_they_are_bonded_to": "Al 2.93 8.22 14.76; Al 9.36 2.43 15.97; Al 5.58 0.44 13.98; Al 8.06 10.67 15.81; Al 9.70 6.92 14.45; Al 7.51 5.16 16.01"}, "run_times": ["search for a layer's packing with the learned potential PET-MAD and D3(BJ), 7 runs (131 to 251 atoms): 585 to 1,250 s each on 32 vCPUs (AMD EPYC, Intel Xeon).", "r²SCAN+rVV10 relaxation, with the learned potential PET-MAD choosing the steps, 3 runs (111 to 183 atoms): 27 to 191 s each on 16 vCPUs (AMD EPYC).", "r²SCAN+rVV10 single point, with a search for lower electronic states, 9 runs (111 to 219 atoms): 50 to 110 s each on 16 vCPUs (AMD EPYC).", "anneals by molecular dynamics, and relaxations with a learned potential, and not DFT, 6 runs (129 to 219 atoms): 121 to 186 s each on one shared H100.", "r²SCAN+rVV10 start of a relaxation, with the learned potential PET-MAD choosing the steps, 30 runs (129 to 219 atoms): 43 to 184 s each on 16 vCPUs (AMD EPYC, Intel Xeon).", "r²SCAN+rVV10 relaxation of a molecule in the DFT code, with the learned potential PET-MAD choosing the steps, 2 runs (3 to 21 atoms): 28 to 35 s each on 8 vCPUs (AMD EPYC).", "r²SCAN+rVV10 single point of a molecule in the DFT code, with a search for lower electronic states, 2 runs (3 to 21 atoms): 23 to 49 s each on 8 vCPUs (AMD EPYC).", "search for a layer's weakest molecule with the learned potential PET-MAD and D3(BJ) (211 atoms): 173 s on 16 vCPUs (AMD EPYC).", "rev-vdW-DF2 single point, with a search for lower electronic states, 7 runs (111 to 219 atoms): 43 to 118 s each on 16 vCPUs (AMD EPYC, Intel Xeon).", "optB88-vdW single point, with a search for lower electronic states, 7 runs (111 to 219 atoms): 35 to 168 s each on 16 vCPUs (AMD EPYC, Intel Xeon).", "HSE06-D3(BJ) single point, with a search for lower electronic states, 7 runs (111 to 219 atoms): 11 to 13 s each on one H200.", "ωB97M-V single point, with a search for lower electronic states, 7 runs (111 to 219 atoms): 22 to 33 s each on one H200.", "rev-vdW-DF2 single point of a molecule in the DFT code, with a search for lower electronic states, 2 runs (3 to 21 atoms): 14 to 49 s each on 8 vCPUs (AMD EPYC).", "optB88-vdW single point of a molecule in the DFT code, with a search for lower electronic states, 2 runs (3 to 21 atoms): 14 to 48 s each on 8 vCPUs (AMD EPYC, Intel Xeon).", "HSE06-D3(BJ) single point of a molecule in the DFT code, with a search for lower electronic states (21 atoms): 10 s on one H200.", "ωB97M-V single point of a molecule in the DFT code, with a search for lower electronic states (21 atoms): 12 s on one H200.", "HSE06-D3(BJ) single point of a molecule in the DFT code, with a search for lower electronic states (3 atoms): 14 s on 8 vCPUs (AMD EPYC).", "ωB97M-V single point of a molecule in the DFT code, with a search for lower electronic states (3 atoms): 42 s on 8 vCPUs (AMD EPYC)."]}